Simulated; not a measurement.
{"formula": "BaAl2Si3O4N4", "space_group": "Cmc2_1", "property": "refractive index and optical absorption", "method": {"name": "r²SCAN by independent particles, moved to HSE06's gap, without excitons, local fields, phonons or spin–orbit coupling", "program": "dft", "known_error": "In our tests on 54 crystals with direct gaps over 1.2 eV, it missed the refractive index measured below the gap by 3% on average, while Abbe numbers were about a quarter too high, and absorption near the edge was often only half the measured."}, "notes": ["The remaining notes are on the crystal's structure and ground state.", "The gap in r²SCAN is typically 20 to 30% too narrow, by our tests."], "structure": {"cell": {"a": 5.729, "b": 13.524, "c": 9.508}, "sites": [["Ba", "4a", 0, 0.0165, 0], ["Al", "4a", 0, 0.2873, 0.0377], ["Al", "4a", 0, 0.4736, 0.2541], ["Si", "4a", 0, 0.298, 0.4853], ["Si", "8b", 0.2445, 0.3265, 0.7606], ["O", "4a", 0, 0.4068, 0.4104], ["O", "4a", 0, 0.4068, 0.1016], ["O", "8b", 0.2494, 0.0502, 0.2592], ["N", "4a", 0, 0.2081, 0.35], ["N", "4a", 0, 0.2874, 0.8446], ["N", "8b", 0.246, 0.2893, 0.5881]], "relaxed_in": "r²SCAN", "starting_structure": "a calculated one from the Open Quantum Materials Database"}, "values": {"refractive_index_at_long_wavelengths": 1.77, "electronic_permittivity": 3.12, "refractive_index_at_589_nm": 1.79, "refractive_index_at_589_nm_by_polarisation": {"along a": 1.8, "along b": 1.77, "along c": 1.79}, "birefringence_at_long_wavelengths": 0.034, "birefringence_at_589_nm": 0.035, "abbe_number": 52, "onset_of_direct_absorption_at_1_per_μm_eV": 5.98, "onset_above_band_gap_eV": 1.02, "onset_of_direct_absorption_at_10_per_μm_eV": 6.66, "direct_absorption_at_589_nm_per_μm": 0, "efficiency_of_an_ideal_solar_cell_0.5_μm_thick_by_direct_absorption_percent": 0.0}, "ground_state": {"method": "r²SCAN", "program": "dft", "energy_above_hull_meV_per_atom": 0, "magnetic_order": "none"}, "notes_on_the_results": {"notes": ["Every transition is moved up by 0.91 eV, which makes the least direct gap 4.96 eV, as in HSE06. That is also its band gap, to within 0.02 eV.", "The transition across r²SCAN's least direct gap, at Γ, is weak: its Kane energy 2|p|²/m is 0.01 eV, as a mean over polarisations (0.04 along a, 0.00 along b and 0.00 along c). The first transition at that point whose mean Kane energy is 1 eV or more lies 1.25 eV higher.", "Direct absorption that is under 1 per μm, but can still matter in a thick piece, begins at the least direct gap of 4.96 eV.", "Some polarisation reaches 1 per μm at 5.68 eV, and at 6.13 eV all of them do, a spread of 0.45 eV. By axis, it is first reached at 6.13 eV along a, 5.68 eV along b and 6.08 eV along c. In between, the strongest absorption falls back to 1.2 per μm, at 5.88 eV.", "Up to 12 eV, the mean ε₂, smoothed, has a peak of 3.9 at 11.4 eV.", "The onsets share the error of HSE06's gap. In our tests on crystals other than halides to which it gave 4 to 6 eV, HSE06 missed 14 measured band gaps by 0.4 eV on average, nearly always too narrow, and 28 edges of absorption by as much, either way."]}, "run_times": {"this_property": ["HSE06 single point with band energies (28 atoms, 24 k-points, bands at 4 k-points): 53 s on 16 vCPUs (AMD EPYC).", "r²SCAN single point with independent-particle optics, 2 runs (28 atoms, 48 k-points): 36 s (1 k-point for the optics, 58 empty bands) and 22 min (91 empty bands) on 4 vCPUs (AMD EPYC).", "Together these used 1.8 vCPU-hours."]}}